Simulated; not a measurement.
{"material": "amorphous C₄₆H₃₂Si₁₂B₁₀ at 2.359 g/cm³", "nominal_atomic_percent": {"B": 10.0, "C": 46.0, "H": 32.0, "Si": 12.0}, "how_its_cells_were_made": "Learned potentials (NEPs) cooled 6 melts of about 129 atoms (starting temperature 3800 to 4000 K) at 8.5 to 560 K/ps, at the stated density. Of several coolings of each, the amorphous one of lowest energy was annealed by the learned potential PET-MAD. The amorphous ones were 6 from the NEP fitted to PBEsol. VASP, in r²SCAN+rVV10 without spin, then relaxed each glass's atoms at 0 K. Springs hindered gas molecules from forming while it was hot. The density is an input. So fast a quench leaves far more dangling bonds than a real film has, and the composition may really crystallise or unmix.", "cell": "Number 6 of 6. One cell's values scatter about the glass's.", "atoms_in_the_cell": {"B": 13, "C": 59, "H": 41, "Si": 16}, "structure": {"method": "A learned potential's quench, last relaxed in r²SCAN+rVV10 by our DFT code.", "cubic_cell_side_angstrom": 9.807, "positions_angstrom": {"B": [[3.04, 2.39, 1.24], [7.43, 2.54, 6.33], [9.22, 5.8, 3.99], [6.82, 7.22, 4.41], [4.94, 0.07, 5.25], [6.91, 8.47, 2.12], [6.17, 9.42, 7.42], [4.66, 2.74, 6.09], [7.24, 6.13, 1.55], [2.82, 4.9, 1.59], [2.96, 2.02, 5.43], [9.7, 5.23, 2.03], [8.99, 7.35, 3.02]], "C": [[7.31, 6.18, 7.84], [0.41, 2.3, 4.52], [5.26, 9.52, 3.73], [0.67, 5.77, 8.63], [9.14, 4.54, 5.12], [8.2, 4.28, 4.1], [3.85, 3.64, 0.93], [3.56, 5.35, 2.94], [6.29, 2.31, 9.51], [5.36, 8.62, 6.37], [1.47, 1.33, 5.16], [0.17, 9.74, 0.63], [2.81, 6.63, 3.31], [5.01, 5.73, 2.76], [8.3, 5.08, 1.22], [4.31, 1.34, 5.66], [3.31, 1.81, 2.7], [5.72, 5.96, 3.99], [7.61, 9.74, 7.34], [5.66, 5.81, 1.52], [8.6, 2.66, 7.39], [9.0, 3.99, 7.99], [1.56, 1.32, 8.9], [1.21, 4.69, 1.65], [6.3, 3.71, 9.48], [0.57, 3.68, 5.18], [6.13, 3.43, 6.14], [8.37, 7.11, 4.46], [2.83, 0.78, 8.29], [7.79, 1.36, 5.31], [0.36, 6.44, 7.28], [2.63, 7.32, 1.88], [3.74, 7.54, 4.1], [6.58, 8.8, 3.59], [3.0, 6.41, 7.26], [8.08, 2.93, 3.33], [4.74, 6.7, 4.91], [8.39, 0.17, 6.05], [1.91, 8.34, 8.67], [8.74, 1.81, 4.19], [0.91, 0.97, 1.46], [1.04, 8.49, 5.0], [7.36, 1.42, 0.1], [4.7, 6.15, 0.34], [3.24, 3.47, 6.01], [0.69, 4.24, 8.4], [4.35, 8.46, 3.05], [9.62, 7.88, 7.48], [1.76, 1.86, 0.52], [6.39, 2.9, 3.08], [8.0, 7.47, 1.83], [1.63, 0.02, 4.42], [0.35, 0.33, 8.93], [3.2, 6.33, 0.77], [5.79, 7.57, 5.52], [0.71, 8.81, 8.23], [3.13, 9.17, 8.68], [3.21, 8.73, 2.08], [1.67, 6.07, 6.42]], "H": [[9.39, 0.52, 6.37], [9.47, 2.36, 6.78], [1.3, 8.54, 6.09], [5.36, 1.04, 1.44], [3.76, 5.66, 7.1], [4.19, 6.07, 5.59], [6.87, 1.06, 4.82], [7.41, 9.31, 4.07], [8.58, 7.57, 0.92], [0.58, 8.75, 0.77], [7.93, 4.07, 1.43], [1.56, 7.37, 1.65], [8.88, 0.94, 3.54], [6.07, 4.25, 6.86], [5.14, 7.0, 9.61], [5.63, 9.62, 8.47], [9.28, 2.91, 0.43], [9.75, 6.07, 9.4], [0.18, 1.57, 2.0], [4.02, 4.14, 7.95], [3.66, 9.13, 1.17], [2.98, 2.61, 3.38], [5.02, 7.84, 2.44], [1.29, 2.13, 8.22], [0.78, 2.47, 3.51], [3.31, 4.27, 5.26], [3.65, 1.47, 8.49], [5.36, 1.8, 9.25], [6.22, 8.9, 1.24], [6.96, 0.44, 0.36], [2.7, 0.79, 7.22], [0.2, 7.98, 2.88], [8.61, 2.93, 2.39], [7.63, 8.31, 9.54], [7.96, 1.82, 0.91], [1.26, 4.15, 4.47], [6.25, 6.1, 7.57], [1.16, 1.14, 6.2], [8.94, 9.67, 0.95], [3.84, 9.05, 9.49], [3.54, 4.61, 3.74]], "Si": [[6.38, 4.25, 4.45], [1.32, 6.58, 4.54], [8.49, 1.12, 8.44], [2.16, 0.34, 2.69], [5.12, 1.39, 2.86], [5.61, 3.75, 1.57], [4.57, 4.45, 9.26], [7.81, 4.79, 9.19], [2.26, 6.58, 8.99], [3.67, 8.2, 7.16], [0.83, 3.5, 0.34], [9.11, 8.33, 5.6], [1.65, 4.16, 6.68], [2.91, 8.8, 5.2], [7.89, 7.94, 8.16], [8.7, 5.38, 6.76]]}}, "density": {"method": "It's an input.", "g_per_cm3": 2.36}, "pressure": {"method": "The static pressure at that density, in r²SCAN+rVV10 by our DFT code.", "known_error": "It was within 1.5 GPa of VASP's in 19 films. It depends on the quench, and isn't a prediction of a deposited film's stress.", "gpa": 7.0}, "thermal_conductivity": {"method": "Calculated by the harmonic theory of Allen and Feldman, in r²SCAN+rVV10 without spin, by our plane-wave PAW DFT code. That relaxed the cell's atoms again at its volume, to 0.003 eV/Å, and found its force constants by perturbation theory, at 500 eV and the k-point (¼, ¼, ¼). They were interpolated to 4×4×4 wavevectors. The long-ranged forces of the Born charges are left out in this cell, where the filled and empty levels at that k-point, which may be a defect's, lie within 0.5 eV, and the levels there are smeared by 0.05 eV. A mode's diffusivity sums its couplings to the others by the heat flux, and we gave that sum's delta function a Gaussian's standard deviation of 2.2 meV, which is four spacings of the lower half of the modes. The modes have Bose–Einstein statistics, and the structure is frozen at every temperature. Anharmonicity, the long free paths of sound waves, any electrons' heat and a film's interfaces are left out.", "known_error": "It failed its check, and can read far too low. For 17 films of silicon nitride, silicon and carbon at room temperature, it gave a median 0.7 of the measured value, and 0.4 to 1.0 for eight in ten. It told them apart no better than one constant does. Hydrogenated silicon came out at a third of the measured value, and a bulk diamond-like carbon at under a tenth. Three carbon films read 0.8 to 1.5 at room temperature, and 0.4 to 0.9 at 100 K.", "cautions": ["Some of these results are doubtful; see the notes after them."], "at_300_k_w_per_m_k": 1.08, "along_x_y_and_z_at_300_k_w_per_m_k": [1.17, 1.18, 0.886], "by_temperature_w_per_m_k": {"100 K": 0.409, "150 K": 0.646, "200 K": 0.83, "250 K": 0.97, "300 K": 1.08, "400 K": 1.22, "500 K": 1.31, "600 K": 1.37}, "notes_on_the_results": {"cautions": ["In this cell, halving or doubling the Gaussian changes the value at 100 K by 23%."]}}, "run_times": ["r²SCAN+rVV10 relaxation, perturbation theory and Allen–Feldman sums in our DFT code (129 atoms): 554 s on 16 vCPUs (AMD EPYC)."]}